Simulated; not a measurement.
{"formula": "IrPtGe2", "space_group": "P2_1/m", "property": "relaxed structure and formation energy", "method": {"name": "r²SCAN", "program": "our DFT code", "known_error": "On alloys and other crystals with few anions or none in our tests, it missed measured formation enthalpies by 0.05 eV per atom and volumes by 1.5% on average. Its competing phases and elements may have used any of our builds. Put on one zero, their energies agreed within 0.13 meV per atom in nine of ten, but about one magnetic run in fifty ended in another state."}, "notes": ["A learned potential took the relaxation's first steps, and DFT finished it. No distortion of lower symmetry was looked for, except any that an order of spins or orbitals brings, so the crystal may be unstable against one.", "The values with spin–orbit coupling rest on a further run, with no atom moved. All the others leave it out. In our tests on six compounds, our DFT code and VASP differed by 0.01 eV per atom on average in the coupling's effect on the formation energy.", "The hull is built from a list of measured and predicted phases of these elements, in the same method. Most of those were relaxed by a learned potential and then loosely by DFT, which in a few left the potential's cell as it was.", "In our tests the cohesive energies of 22 transition metals missed by 0.4 eV per atom on average, and a compound carries its elements' errors in proportion.", "The states at the Fermi level are averaged over about 0.1 eV.", "A label such as Ge1 counts that element's sites, in the structure's order.", "The formation energy is relative to fcc Ir, fcc Pt and diamond Ge."], "values": {"formation_energy_eV_per_atom": -0.454, "energy_above_hull_meV_per_atom": 0, "cohesive_energy_eV_per_atom": 5.6, "band_gap_eV": 0.0, "states_at_fermi_level_per_eV_per_atom": 0.14, "unenhanced_sommerfeld_coefficient_mJ_per_K2_per_mol_of_atoms": 0.33, "density_g_per_cm3": 13.86, "volume_Å3_per_atom": 15.96, "magnetic_order": "none", "formation_energy_with_spin_orbit_eV_per_atom": -0.425, "band_gap_with_spin_orbit_eV": 0.0, "states_at_fermi_level_with_spin_orbit_per_eV_per_atom": 0.15, "dimensions_of_bonding": 3, "is_polar": false, "nearest_neighbours_Å": {"Ir–Ge": 2.44, "Pt–Ge": 2.51}, "neighbours": {"Ir": "6 Ge (1 at 2.44, 2 at 2.48 and 3 at 2.58 Å), 2 Pt at 2.82 and 2.84 Å and 2 Ir at 3.12 Å", "Pt": "6 Ge at 2.51 to 2.69 Å, 2 Ir at 2.82 and 2.84 Å and 2 Pt at 3.15 Å", "Ge1": "3 Ir (1 at 2.44 and 2 at 2.58 Å) and 3 Pt (2 at 2.52 and 1 at 2.63 Å)", "Ge2": "3 Ir (2 at 2.48 and 1 at 2.58 Å), 3 Pt (1 at 2.51 and 2 at 2.69 Å) and 2 Ge at 2.89 Å"}, "lowest_mixture_of_other_formulas": [{"formula": "Ir3PtGe4", "space_group": "Pm", "share_of_atoms": 0.5, "formation_energy_eV_per_atom": -0.403, "structure_is_from": "OQMD"}, {"formula": "IrPt3Ge4", "space_group": "Pm", "share_of_atoms": 0.5, "formation_energy_eV_per_atom": -0.461, "structure_is_from": "OQMD"}], "energy_above_that_mixture_meV_per_atom": -22}, "structure": {"cell": {"a": 5.542, "b": 3.686, "c": 6.249, "beta": 90.46}, "sites": [["Ir", "2e", 0.0023, 0.25, 0.2013], ["Pt", "2e", 0.5012, 0.25, 0.2956], ["Ge", "2e", 0.2985, 0.25, 0.9137], ["Ge", "2e", 0.8224, 0.25, 0.5816]], "relaxed_in": "r²SCAN", "before_relaxation": {"source": "a calculated one from the Open Quantum Materials Database", "space_group": "P2_1/m", "cell": {"a": 5.58, "b": 3.714, "c": 6.305, "beta": 90.54}, "sites": [["Ir", "2e", 0.0011, 0.25, 0.2009], ["Pt", "2e", 0.5, 0.25, 0.2966], ["Ge", "2e", 0.2989, 0.25, 0.9144], ["Ge", "2e", 0.8227, 0.25, 0.5815]]}}, "notes_on_the_results": {"notes": ["Another structure of this formula, one from OQMD in space group Pmc2_1, lies 2 meV per atom below the crystal, which counts as a tie, and has nearly the same volume.", "The relaxed crystal is itself among the listed phases, one from OQMD.", "No lower state came from starting with parallel spins."]}, "run_times": {"relaxation_and_ground_state": ["The learned potential PET-MAD, first guess at the structure, which DFT may not use (8 atoms): 12 s on 4 vCPUs (AMD EPYC).", "Our DFT code, r²SCAN single point, 4 runs (8 atoms): from 10 s (72 k-points, spin-polarised) to 19 s (240 k-points, spin-polarised, light settings) on 4 vCPUs (AMD EPYC), summing to 57 s.", "Our DFT code, r²SCAN single point (8 atoms, 700 k-points): 15 s on 16 vCPUs (AMD EPYC).", "Our DFT code, r²SCAN relaxation (8 atoms, 280 k-points, 7 steps): 13 s on 16 vCPUs (AMD EPYC).", "Our DFT code, r²SCAN single point with band energies (8 atoms, 360 k-points, bands at 454 k-points): 12 s on 16 vCPUs (AMD EPYC).", "Our DFT code, r²SCAN single point with density of states (8 atoms, 160 k-points, 1,280-point k-mesh for the density of states): 15 s on 16 vCPUs (AMD EPYC).", "Our DFT code, r²SCAN+SOC single point with density of states (8 atoms, 160 k-points, 1,280-point k-mesh for the density of states): 38 s on 16 vCPUs (AMD EPYC).", "Together these used 29 vCPU-minutes."]}}